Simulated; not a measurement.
{"formula": "Rb3Pu2HfS6", "space_group": "C2/m", "property": "Bader charges", "method": {"name": "r²SCAN+rVV10, with Bader's analysis of the density", "program": "our DFT code", "known_error": "In our tests on over 100 crystals, our DFT code's and VASP's mean charges of an element differed by 0.01 e in the median, and by about 0.3 e at most, in perchlorates, where our DFT code's match a calculation with all the electrons."}, "notes": ["A Bader charge is not an oxidation state: in a salt it's usually smaller, and in an alloy it also counts how the atoms share the space.", "Our own script averages the atoms' charges, and gives any maximum of the density on a bond between two like atoms of a non-metal or metalloid to those atoms.", "Electrons between the atoms, as in an electride, count as an atom's unless the density has a maximum there.", "The values leave out spin–orbit coupling.", "The remaining notes are on the crystal's structure and ground state.", "A partly filled 5f shell has several states in r²SCAN, and a calculation can end in one that is up to 0.1 eV per atom above the lowest, with another gap and another ranking of the magnetic orders. In our tests, r²SCAN's volumes for metals with moments on plutonium ran from 6% too small to 10% too large.", "The ground state's moments on plutonium are the spins alone, without the orbital moments that spin–orbit coupling brings. The real moments on plutonium, and their order, may be quite different, and in many such metals they vanish.", "DFT can miss strong correlation in the 5f bands of plutonium, so the real states at the Fermi level may be quite different.", "r²SCAN+rVV10 can give a metal moments that are too large, or that the real one lacks, and can choose the wrong order."], "caution": "The crystal's structure or ground state is in some doubt; see the notes after the results.", "values": {"mean_charges_e": {"Rb": 0.79, "Pu": 1.7, "Hf": 2.21, "S": -1.33}, "mean_basin_volumes_Å3": {"Rb": 27.0, "Pu": 21.4, "Hf": 13.0, "S": 30.6}}, "structure": {"cell": {"a": 6.959, "b": 12.165, "c": 7.929, "beta": 107.25}, "sites": [["Rb", "2a", 0, 0, 0], ["Rb", "4g", 0, 0.3282, 0], ["Pu", "4h", 0, 0.166, 0.5], ["Hf", "2d", 0, 0.5, 0.5], ["S", "4i", 0.2554, 0, 0.6943], ["S", "8j", 0.2177, 0.3462, 0.6917]], "relaxed_in": "r²SCAN+rVV10", "starting_structure": "a calculated one from the Alexandria database"}, "ground_state": {"method": "r²SCAN+rVV10", "program": "our DFT code", "energy_above_hull_meV_per_atom": 17, "magnetic_order": "ferromagnetic", "kind_of_order_is_decided_in_this_method": false}, "notes_on_the_results": {"notes": ["The remaining notes are on the crystal's structure and ground state.", "The magnetic order is undecided, since the lowest states are too close to rank with confidence."]}, "run_times": {"this_property": ["Our DFT code, r²SCAN+rVV10 single point with Bader charges (12 atoms, 320 k-points, spin-polarised): 62 s on 16 vCPUs (AMD EPYC)."]}}